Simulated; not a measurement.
{"formula": "Y5Ag", "space_group": "P4/mmm", "property": "plasma frequency and Fermi velocity", "method": {"name": "r²SCAN", "program": "The DFT code and BoltzTraP2 26.3.1", "known_error": "In our tests on 28 metals, its plasma frequencies missed the measured ones by 13% in the median and were mostly too high, most of all in the magnets Fe and FeSn, at 1.7 and 2.6 times the measured."}, "notes": ["BoltzTraP2 interpolated the bands from 728 irreducible k-points. The sums over the Fermi surface are at 300 K, without spin–orbit coupling. The plasma frequency is Drude's, unscreened. All electrons are taken to have one mean free path λ, which isn't calculated. Correlations that make electrons heavier are left out.", "These are the figures of the magnetic order that is given, and can change much with that order.", "The remaining notes are on the crystal's structure and ground state.", "r²SCAN can give a metal moments that are too large, or that the real one lacks, and can choose the wrong order."], "structure": {"cell": {"a": 3.674, "c": 13.487}, "sites": [["Y", "1a", 0, 0, 0], ["Y", "2g", 0, 0, 0.3668], ["Y", "2h", 0.5, 0.5, 0.1861], ["Ag", "1d", 0.5, 0.5, 0.5]], "relaxed_in": "r²SCAN", "starting_structure": "a calculated one from the Alexandria database"}, "values": {"plasma_frequency_eV": 2.9, "rms_fermi_velocity_1e5_m_per_s": 3.23, "resistivity_times_mean_free_path_1e-16_ohm_m2": 20.1, "lowest_plasma_frequency_eV": 1.47, "highest_plasma_frequency_eV": 3.39, "resistivity_times_mean_free_path_along_best_axis_1e-16_ohm_m2": 14.8, "resistivity_times_mean_free_path_along_worst_axis_1e-16_ohm_m2": 70.4, "spin_polarisation_of_current_percent": -13}, "ground_state": {"method": "r²SCAN", "program": "dft", "energy_above_hull_meV_per_atom": 49, "magnetic_order": "ferrimagnetic"}, "notes_on_the_results": {"notes": ["The plasma frequency is 3.39 eV in the ab plane and 1.47 along c, with a root mean square of 2.90.", "The resistivity times λ is 14.8 × 10⁻¹⁶ Ω m² in the ab plane and 70.4 along c, with a harmonic mean of 20.1.", "The mean plasma frequency is 1.91 eV for the majority spin and 2.17 eV for the minority spin, which add in squares. In these sums the two spins have 0.45 and 0.49 states per eV and atom, with root-mean-square velocities of 3.08 and 3.36 × 10⁵ m/s. With one relaxation time, the current's spin polarisation is 13%, in favour of the minority spin."]}, "run_times": {"this_property": ["r²SCAN single point with band energies, 7 runs (6 atoms, 484 k-points, spin-polarised): from 12 s (bands at 56 k-points) to 24 s (bands at 728 k-points) on 16 vCPUs (AMD EPYC), summing to 2.1 min.", "BoltzTraP2, band interpolation and Boltzmann transport, 4 runs (6 atoms, 13 bands): from 3 s (56 irreducible k-points) to 7 s (728 irreducible k-points) on 4 vCPUs (AMD EPYC), summing to 20 s.", "Together these used 35 vCPU-minutes."]}}